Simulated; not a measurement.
{"formula": "TiTa2Pd", "space_group": "P4mm", "property": "optical response and colour of a metal", "method": {"name": "r²SCAN", "program": "dft", "known_error": "In our tests on 21 metals, its reflectance near 633 nm missed the measured one by 4 percentage points in the median, but by 19 to 28 in copper, TiN and AuAl₂, and in an earlier test by 38 in VN."}, "notes": ["The spectrum is that of independent particles, without local fields or spin–orbit coupling. The free electrons' damping isn't calculated, but taken as 0.1 eV. The transitions between bands are smeared by 0.1 eV, and their lifetimes, which would smooth peaks and dips, are left out.", "A reflectance is a flat surface's at normal incidence, and the colour is that of its mirror reflection in daylight. They and ε are means over polarisations. The film is free-standing and has that mean ε, and the sunlight is AM1.5G. The sphere is far smaller than the wavelength, and a value for a range is a mean over photon energy.", "The lowest plasmon is taken as the first energy at which ε₁ rises through zero with an ε₂ under 2, or under 5 if that zero is sharp. The strongest peak of energy loss can lie far higher. Over 8 eV ε₁ often grazes zero, so the plasmon can be many eV wide, and another zero could have counted. Its energy hasn't been tested against measurement."], "values": {"unscreened_plasma_energy_of_free_electrons_eV": 5.16, "least_unscreened_plasma_energy_over_polarisations_eV": 4.09, "polarisation_of_plasmon_and_onset": "across c", "lowest_plasmon_eV": 13.32, "interband_onset_eV": null, "reflectance_percent": {"450 nm": 53, "550 nm": 61, "633 nm": 62, "650 nm": 62}, "permittivity_at_633_nm": {"ε1": -6.2, "ε2": 24}, "interband_ε2": {"0.5 eV": 66, "0.75 eV": 61, "1 eV": 51, "1.25 eV": 36, "1.5 eV": 30, "2 eV": 24, "3 eV": 12, "5 eV": 11}, "plasmonic_quality_−ε1/ε2_at_633_nm": 0.25, "colour_CIELAB": {"L*": 82, "a*": -1, "b*": 7, "C*": 7}, "sunlight_absorbed_by_an_opaque_piece_percent": 36, "daylight_through_a_10_nm_film_percent": 21, "width_of_hyperbolic_range_eV": 0.0, "absorption_of_a_small_sphere_in_water_um2_per_um3": {"400 to 700 nm": 16, "700 to 1350 nm": 4.0}, "mean_interband_ε2_from_800_to_2500_nm": 48}, "structure": {"cell": {"a": 3.242, "c": 6.405}, "sites": [["Ti", "1a", 0, 0, 0], ["Ta", "1a", 0, 0, 0.4965], ["Ta", "1b", 0.5, 0.5, 0.2462], ["Pd", "1b", 0.5, 0.5, 0.7522]], "relaxed_in": "r²SCAN", "starting_structure": "a calculated one from the Alexandria database"}, "ground_state": {"method": "r²SCAN", "program": "dft", "energy_above_hull_meV_per_atom": 67, "magnetic_order": "none"}, "notes_on_the_results": {"notes": ["The free electrons' plasma energy is 5.16 eV (5.6 across c and 4.1 along c). The plasmon is given for light polarised across c, where the crystal conducts best. That polarisation's ε₁ first rises through zero at 3.09 eV, but with an ε₂ of 11 that is too damped to count as a plasmon. The lowest zero that is sharp, or has little loss, is the plasmon at 13.32 eV.", "Up to 8 eV, the mean ε₂ of the transitions between bands has a local peak of 17 at 3.9 eV. For light polarised across c, the ε₂ of the transitions between bands is already over 1 at 0.3 eV, the lowest energy that is looked at, so no onset is given. A clear window, in which it stays under 1 just above the plasmon, is looked for only where the plasmon lies under 5 eV.", "At 633 nm, depending on the polarisation, it reflects 63% across c and 60% along c, a contrast of 3 points.", "The absorption of a small sphere of it in water has no strong, clear peak between 0.5 and 5 eV, but rises to 52 μm² per μm³ by 5 eV. The sphere's plasmon needs ε₁ near −3.5 and a small ε₂.", "From 3.83 eV to 4.18 eV, ε₁ is negative for one polarisation and positive for another, and that is the widest of several such stretches. But to count as hyperbolic it has to be larger in size than ε₂ in both, and no such range is 0.05 eV wide. Within that stretch it comes nearest at 3.91 eV, where ε is −1.4 + 17i across c and 1.3 + 17i along c."]}, "run_times": {"this_property": ["r²SCAN single point with independent-particle optics (4 atoms, 968 k-points, 484-point k-mesh for the optics, 71 bands, k·p interpolation between the k-points): 44 s on 4 vCPUs (AMD EPYC)."]}}